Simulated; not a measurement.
{"formula": "VMo5Rh6", "space_group": "Immm", "property": "plasma frequency and Fermi velocity", "method": {"name": "r²SCAN", "program": "The DFT code and BoltzTraP2 26.3.1", "known_error": "In our tests on 28 metals, its plasma frequencies missed the measured ones by 13% in the median and were mostly too high, most of all in the magnets Fe and FeSn, at 1.7 and 2.6 times the measured."}, "notes": ["BoltzTraP2 interpolated the bands from 11197 irreducible k-points. The sums over the Fermi surface are at 300 K, without spin–orbit coupling. The plasma frequency is Drude's, unscreened. All electrons are taken to have one mean free path λ, which isn't calculated. Correlations that make electrons heavier are left out."], "values": {"plasma_frequency_eV": 6.76, "rms_fermi_velocity_1e5_m_per_s": 6.53, "resistivity_times_mean_free_path_1e-16_ohm_m2": 7.43, "lowest_plasma_frequency_eV": 6.52, "highest_plasma_frequency_eV": 7.1, "resistivity_times_mean_free_path_along_best_axis_1e-16_ohm_m2": 6.72, "resistivity_times_mean_free_path_along_worst_axis_1e-16_ohm_m2": 8.03}, "structure": {"cell": {"a": 3.85, "b": 7.724, "c": 11.553}, "sites": [["V", "2a", 0, 0, 0], ["Mo", "2d", 0.5, 0, 0.5], ["Mo", "4i", 0, 0, 0.3326], ["Mo", "4j", 0.5, 0, 0.166], ["Rh", "4h", 0, 0.2535, 0.5], ["Rh", "8l", 0, 0.2485, 0.1662]], "relaxed_in": "r²SCAN", "starting_structure": "a calculated one from the Alexandria database"}, "ground_state": {"method": "r²SCAN", "program": "dft", "energy_above_hull_meV_per_atom": 20, "magnetic_order": "none"}, "notes_on_the_results": {"notes": ["The plasma frequency is 7.10 eV along a, 6.66 along b and 6.52 along c, with a root mean square of 6.76. On their own k-mesh, these sums have 0.59 states per eV and atom at the Fermi level.", "The resistivity times λ is 6.72 × 10⁻¹⁶ Ω m² along a, 7.65 along b and 8.03 along c, with a harmonic mean of 7.43."]}, "run_times": {"this_property": ["r²SCAN single point with band energies, 28 runs (12 atoms, 288 k-points): from 12 s (bands at 78 k-points) to 83 s (bands at 861 k-points) on 16 vCPUs, summing to 17 min.", "BoltzTraP2, band interpolation and Boltzmann transport, 4 runs (12 atoms, 10 bands): from 9 s (78 irreducible k-points) to 24 s (1,319 irreducible k-points) on 4 vCPUs (AMD EPYC), summing to 58 s.", "BoltzTraP2, band interpolation and Boltzmann transport, 2 runs (12 atoms, 10 bands): 51 s (3,789 irreducible k-points) and 7.3 min (11,197 irreducible k-points) on 32 vCPUs (Intel Xeon).", "Together these used 9.1 vCPU-hours."]}}